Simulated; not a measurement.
{"material": "amorphous Si₂Ta₂O₉ on GaN", "family": "amorphous insulators on GaN and silicon carbide", "design": {"channel": "GaN", "host": "Si", "guest": "Ta", "share": 0.5, "nitrogen": 0}, "what": "one periodic stack of amorphous Si₂Ta₂O₉ and GaN(0001), with two interfaces", "formula": "Ga120Ta18H18N120O90Si18", "method": "Quenched from the melt with the learned potential PET-MAD, and partly relaxed in r²SCAN with the channel's inner planes held. The barriers use this stack's line-up, HSE06 edges for the channel, and dielectric-dependent PBE0 edges for the vibrating glass. The channel is two mirrored halves, whose backs are capped with hydrogen and face each other across a gap.", "check_against_measurements": {"summary": "Barriers for holes were compared with 18 photoemission values from three groups, mostly of simple oxides on GaN. A change of insulator within one group's values was 0.63 eV off, against 1.03 eV for predicting no change, but among the metal oxides alone it was hardly better than predicting no change. Barriers for electrons failed the same check (1.6 eV off, no better than no change), and oxynitrides, the interface's own dipole and the other properties are unchecked.", "properties": {"barrier for holes": {"bar": "missed, with an error in a change of 0.63 eV, where 0.5 was allowed and predicting no change gives 1.03", "least_change_taken_as_resolved": "0.65 eV"}}, "failed": {"barrier for electrons": "an error in a change of 1.63 eV, against a bar of 0.50 and 1.60 for predicting no change"}}, "known_limit": "Against 12 measured cases on GaN and SiC, ten of this method's conduction edges were within about 0.8 eV, as often high as low. MgO's was about 3 eV too low, and that of an oxide of Al and Ti 1.5 eV too high. So a change in the barrier for electrons between insulators was no better than predicting none.", "caveats": ["By our own rule, a cell is partly crystallised if its cations' strongest Bragg peak is over half a perfect crystal's. Glassy ones have 0.15 to 0.4 of it, and some lie between.", "The hybrid's gaps of these glasses can miss those of real films by about 2 eV either way. Silica's is 9.9 eV against a measured 8.9 (Afanas'ev and Stesmans, 2000), and MgO's barriers on GaN are 2.3 eV for holes and 0.1 for electrons, against a measured 1.2 and 2.8 (Supardan and colleagues, 2019)."], "against_photoemission": "This very pair wasn't compared. In the check's SiO₂ on GaN, the barrier for holes is within 0.1 eV of the median of 2 series of measurements (whose values span 1.2 eV). In the check's Ta₂O₅ on GaN, the insulator's conduction edge over the channel's valence edge is 0.78 eV above one group's measured value, and the barrier for holes is 0.44 eV above one group's measured value. This design may miss by another amount.", "quench_ps": 13.8, "partly_crystallised": false, "strongest_bragg_peak_of_the_cations": 0.288, "barriers_ev": {"electrons": 1.928, "holes": 1.675}, "r2scan_gap_at_one_k_point_ev": 2.149, "largest_force_left_ev_angstrom": 0.081, "structure_from_learned_potential": {"lattice_angstrom": [[9.567, 5.524, 0.0], [-9.567, 5.524, 0.0], [0.0, 0.0, 50.341]], "sites_fractional": [["Ga", 0.9983, 0.4979, 0.5557], ["Ga", 0.1645, 0.8301, 0.5571], ["Ga", 0.9939, 0.9981, 0.5557], ["Ga", 0.1654, 0.3317, 0.5568], ["Ga", 0.3289, 0.6645, 0.557], ["Ga", 0.3287, 0.163, 0.5587], ["Ga", 0.4969, 0.5047, 0.5575], ["Ga", 0.666, 0.8336, 0.556], ["Ga", 0.5, 0.9985, 0.5567], ["Ga", 0.6661, 0.333, 0.5573], ["Ga", 0.8289, 0.6642, 0.5575], ["Ga", 0.8345, 0.1681, 0.5564], ["N", 0.1652, 0.6649, 0.5434], ["N", 0.332, 0.9997, 0.5453], ["N", 0.1658, 0.1641, 0.5443], ["N", 0.33, 0.4993, 0.5445], ["N", 0.496, 0.8294, 0.5445], ["N", 0.4964, 0.3333, 0.5469], ["N", 0.6645, 0.6651, 0.5432], ["N", 0.8298, 0.0013, 0.5436], ["N", 0.666, 0.167, 0.5443], ["N", 0.8314, 0.4993, 0.5445], ["N", 0.9972, 0.8313, 0.5452], ["N", 0.0011, 0.3332, 0.5437], ["Ga", 0.1669, 0.6665, 0.5053], ["Ga", 0.3331, 0.0002, 0.5062], ["Ga", 0.1671, 0.1665, 0.5058], ["Ga", 0.333, 0.5001, 0.5058], ["Ga", 0.4993, 0.8325, 0.5057], ["Ga", 0.4993, 0.3334, 0.5066], ["Ga", 0.6665, 0.6663, 0.5054], ["Ga", 0.8327, 0.0003, 0.5052], ["Ga", 0.6669, 0.1668, 0.5057], ["Ga", 0.8331, 0.5002, 0.5057], ["Ga", 0.9995, 0.8326, 0.506], ["Ga", 0.0005, 0.3333, 0.5054], ["N", 0.0, 0.5, 0.493], ["N", 0.1667, 0.8333, 0.493], ["N", 0.0, 0.0, 0.493], ["N", 0.1667, 0.3333, 0.493], ["N", 0.3333, 0.6667, 0.493], ["N", 0.3333, 0.1667, 0.493], ["N", 0.5, 0.5, 0.493], ["N", 0.6667, 0.8333, 0.493], ["N", 0.5, 0.0, 0.493], ["N", 0.6667, 0.3333, 0.493], ["N", 0.8333, 0.6667, 0.493], ["N", 0.8333, 0.1667, 0.493], ["Ga", 0.0, 0.5, 0.4542], ["Ga", 0.1667, 0.8333, 0.4542], ["Ga", 0.0, 0.0, 0.4542], ["Ga", 0.1667, 0.3333, 0.4542], ["Ga", 0.3333, 0.6667, 0.4542], ["Ga", 0.3333, 0.1667, 0.4542], ["Ga", 0.5, 0.5, 0.4542], ["Ga", 0.6667, 0.8333, 0.4542], ["Ga", 0.5, 0.0, 0.4542], ["Ga", 0.6667, 0.3333, 0.4542], ["Ga", 0.8333, 0.6667, 0.4542], ["Ga", 0.8333, 0.1667, 0.4542], ["N", 0.1667, 0.6667, 0.4414], ["N", 0.3333, 1.0, 0.4414], ["N", 0.1667, 0.1667, 0.4414], ["N", 0.3333, 0.5, 0.4414], ["N", 0.5, 0.8333, 0.4414], ["N", 0.5, 0.3333, 0.4414], ["N", 0.6667, 0.6667, 0.4414], ["N", 0.8333, 1.0, 0.4414], ["N", 0.6667, 0.1667, 0.4414], ["N", 0.8333, 0.5, 0.4414], ["N", 0.0, 0.8333, 0.4414], ["N", 1.0, 0.3333, 0.4414], ["Ga", 0.1667, 0.6667, 0.4026], ["Ga", 0.3333, 1.0, 0.4026], ["Ga", 0.1667, 0.1667, 0.4026], ["Ga", 0.3333, 0.5, 0.4026], ["Ga", 0.5, 0.8333, 0.4026], ["Ga", 0.5, 0.3333, 0.4026], ["Ga", 0.6667, 0.6667, 0.4026], ["Ga", 0.8333, 1.0, 0.4026], ["Ga", 0.6667, 0.1667, 0.4026], ["Ga", 0.8333, 0.5, 0.4026], ["Ga", 0.0, 0.8333, 0.4026], ["Ga", 1.0, 0.3333, 0.4026], ["N", 0.0, 0.5, 0.3899], ["N", 0.1667, 0.8333, 0.3899], ["N", 0.0, 0.0, 0.3899], ["N", 0.1667, 0.3333, 0.3899], ["N", 0.3333, 0.6667, 0.3899], ["N", 0.3333, 0.1667, 0.3899], ["N", 0.5, 0.5, 0.3899], ["N", 0.6667, 0.8333, 0.3899], ["N", 0.5, 0.0, 0.3899], ["N", 0.6667, 0.3333, 0.3899], ["N", 0.8333, 0.6667, 0.3899], ["N", 0.8333, 0.1667, 0.3899], ["Ga", 0.0, 0.5, 0.351], ["Ga", 0.1667, 0.8333, 0.351], ["Ga", 0.0, 0.0, 0.351], ["Ga", 0.1667, 0.3333, 0.351], ["Ga", 0.3333, 0.6667, 0.351], ["Ga", 0.3333, 0.1667, 0.351], ["Ga", 0.5, 0.5, 0.351], ["Ga", 0.6667, 0.8333, 0.351], ["Ga", 0.5, 0.0, 0.351], ["Ga", 0.6667, 0.3333, 0.351], ["Ga", 0.8333, 0.6667, 0.351], ["Ga", 0.8333, 0.1667, 0.351], ["N", 0.1667, 0.6667, 0.3383], ["N", 0.3333, 1.0, 0.3383], ["N", 0.1667, 0.1667, 0.3383], ["N", 0.3333, 0.5, 0.3383], ["N", 0.5, 0.8333, 0.3383], ["N", 0.5, 0.3333, 0.3383], ["N", 0.6667, 0.6667, 0.3383], ["N", 0.8333, 1.0, 0.3383], ["N", 0.6667, 0.1667, 0.3383], ["N", 0.8333, 0.5, 0.3383], ["N", 0.0, 0.8333, 0.3383], ["N", 1.0, 0.3333, 0.3383], ["H", 0.3333, 1.0, 0.318], ["H", 0.1667, 0.1667, 0.318], ["H", 0.3333, 0.5, 0.318], ["H", 0.5, 0.8333, 0.318], ["H", 0.6667, 0.6667, 0.318], ["H", 0.6667, 0.1667, 0.318], ["H", 0.8333, 0.5, 0.318], ["H", 0.0, 0.8333, 0.318], ["H", 1.0, 0.3333, 0.318], ["Ga", 0.0022, 0.5013, 0.0002], ["Ga", 0.1698, 0.8396, 0.9995], ["Ga", 0.0039, 0.0079, 0.0016], ["Ga", 0.1692, 0.3384, 0.0017], ["Ga", 0.3377, 0.6675, 0.0021], ["Ga", 0.3356, 0.1717, 0.0004], ["Ga", 0.505, 0.5037, 0.9981], ["Ga", 0.6608, 0.8287, 0.9973], ["Ga", 0.492, 0.9909, 0.9997], ["Ga", 0.664, 0.329, 0.9996], ["Ga", 0.8349, 0.6652, 0.0015], ["Ga", 0.8345, 0.1714, 0.9993], ["N", 0.1685, 0.6721, 0.0124], ["N", 0.3333, 0.0046, 0.013], ["N", 0.1672, 0.1698, 0.0137], ["N", 0.3386, 0.4986, 0.014], ["N", 0.5031, 0.8329, 0.0137], ["N", 0.5028, 0.3369, 0.0123], ["N", 0.671, 0.6704, 0.0125], ["N", 0.8313, 0.9996, 0.0103], ["N", 0.6615, 0.1595, 0.0122], ["N", 0.8331, 0.4968, 0.0125], ["N", 0.0027, 0.8393, 0.0126], ["N", 0.0009, 0.3351, 0.0135], ["Ga", 0.167, 0.6676, 0.0514], ["Ga", 0.3337, 0.0007, 0.0515], ["Ga", 0.1672, 0.1672, 0.0521], ["Ga", 0.3348, 0.4994, 0.052], ["Ga", 0.5012, 0.8337, 0.0518], ["Ga", 0.5007, 0.3346, 0.0511], ["Ga", 0.6665, 0.6673, 0.0511], ["Ga", 0.8319, 0.9994, 0.0507], ["Ga", 0.6655, 0.1653, 0.051], ["Ga", 0.8331, 0.4989, 0.0514], ["Ga", 0.001, 0.8344, 0.0516], ["Ga", 0.0001, 0.3334, 0.0518], ["N", 0.0, 0.5, 0.0643], ["N", 0.1667, 0.8333, 0.0643], ["N", 0.0, 0.0, 0.0643], ["N", 0.1667, 0.3333, 0.0643], ["N", 0.3333, 0.6667, 0.0643], ["N", 0.3333, 0.1667, 0.0643], ["N", 0.5, 0.5, 0.0643], ["N", 0.6667, 0.8333, 0.0643], ["N", 0.5, 0.0, 0.0643], ["N", 0.6667, 0.3333, 0.0643], ["N", 0.8333, 0.6667, 0.0643], ["N", 0.8333, 0.1667, 0.0643], ["Ga", 0.0, 0.5, 0.1032], ["Ga", 0.1667, 0.8333, 0.1032], ["Ga", 0.0, 0.0, 0.1032], ["Ga", 0.1667, 0.3333, 0.1032], ["Ga", 0.3333, 0.6667, 0.1032], ["Ga", 0.3333, 0.1667, 0.1032], ["Ga", 0.5, 0.5, 0.1032], ["Ga", 0.6667, 0.8333, 0.1032], ["Ga", 0.5, 0.0, 0.1032], ["Ga", 0.6667, 0.3333, 0.1032], ["Ga", 0.8333, 0.6667, 0.1032], ["Ga", 0.8333, 0.1667, 0.1032], ["N", 0.1667, 0.6667, 0.1159], ["N", 0.3333, 1.0, 0.1159], ["N", 0.1667, 0.1667, 0.1159], ["N", 0.3333, 0.5, 0.1159], ["N", 0.5, 0.8333, 0.1159], ["N", 0.5, 0.3333, 0.1159], ["N", 0.6667, 0.6667, 0.1159], ["N", 0.8333, 1.0, 0.1159], ["N", 0.6667, 0.1667, 0.1159], ["N", 0.8333, 0.5, 0.1159], ["N", 0.0, 0.8333, 0.1159], ["N", 1.0, 0.3333, 0.1159], ["Ga", 0.1667, 0.6667, 0.1548], ["Ga", 0.3333, 1.0, 0.1548], ["Ga", 0.1667, 0.1667, 0.1548], ["Ga", 0.3333, 0.5, 0.1548], ["Ga", 0.5, 0.8333, 0.1548], ["Ga", 0.5, 0.3333, 0.1548], ["Ga", 0.6667, 0.6667, 0.1548], ["Ga", 0.8333, 1.0, 0.1548], ["Ga", 0.6667, 0.1667, 0.1548], ["Ga", 0.8333, 0.5, 0.1548], ["Ga", 0.0, 0.8333, 0.1548], ["Ga", 1.0, 0.3333, 0.1548], ["N", 0.0, 0.5, 0.1675], ["N", 0.1667, 0.8333, 0.1675], ["N", 0.0, 0.0, 0.1675], ["N", 0.1667, 0.3333, 0.1675], ["N", 0.3333, 0.6667, 0.1675], ["N", 0.3333, 0.1667, 0.1675], ["N", 0.5, 0.5, 0.1675], ["N", 0.6667, 0.8333, 0.1675], ["N", 0.5, 0.0, 0.1675], ["N", 0.6667, 0.3333, 0.1675], ["N", 0.8333, 0.6667, 0.1675], ["N", 0.8333, 0.1667, 0.1675], ["Ga", 0.0, 0.5, 0.2064], ["Ga", 0.1667, 0.8333, 0.2064], ["Ga", 0.0, 0.0, 0.2064], ["Ga", 0.1667, 0.3333, 0.2064], ["Ga", 0.3333, 0.6667, 0.2064], ["Ga", 0.3333, 0.1667, 0.2064], ["Ga", 0.5, 0.5, 0.2064], ["Ga", 0.6667, 0.8333, 0.2064], ["Ga", 0.5, 0.0, 0.2064], ["Ga", 0.6667, 0.3333, 0.2064], ["Ga", 0.8333, 0.6667, 0.2064], ["Ga", 0.8333, 0.1667, 0.2064], ["N", 0.1667, 0.6667, 0.2191], ["N", 0.3333, 1.0, 0.2191], ["N", 0.1667, 0.1667, 0.2191], ["N", 0.3333, 0.5, 0.2191], ["N", 0.5, 0.8333, 0.2191], ["N", 0.5, 0.3333, 0.2191], ["N", 0.6667, 0.6667, 0.2191], ["N", 0.8333, 1.0, 0.2191], ["N", 0.6667, 0.1667, 0.2191], ["N", 0.8333, 0.5, 0.2191], ["N", 0.0, 0.8333, 0.2191], ["N", 1.0, 0.3333, 0.2191], ["H", 0.3333, 1.0, 0.2393], ["H", 0.1667, 0.1667, 0.2393], ["H", 0.3333, 0.5, 0.2393], ["H", 0.5, 0.8333, 0.2393], ["H", 0.6667, 0.6667, 0.2393], ["H", 0.6667, 0.1667, 0.2393], ["H", 0.8333, 0.5, 0.2393], ["H", 0.0, 0.8333, 0.2393], ["H", 1.0, 0.3333, 0.2393], ["Ta", 0.6035, 0.6567, 0.7237], ["O", 0.8755, 0.7606, 0.7927], ["Ta", 0.1254, 0.7074, 0.8397], ["O", 0.5547, 0.9845, 0.8849], ["O", 0.0489, 0.5337, 0.6842], ["O", 0.33, 0.5428, 0.6478], ["Ta", 0.0484, 0.5944, 0.7191], ["Ta", 0.456, 0.7438, 0.816], ["O", 0.3104, 0.1438, 0.6968], ["O", 0.4156, 0.9067, 0.9675], ["O", 0.8455, 0.2067, 0.9637], ["O", 0.6876, 0.1154, 0.7595], ["O", 0.347, 0.2585, 0.7899], ["O", 0.6187, 0.7987, 0.9614], ["O", 0.1524, 0.318, 0.8107], ["Si", 0.5204, 0.0605, 0.9087], ["O", 0.5475, 0.8106, 0.8495], ["O", 0.2901, 0.7618, 0.8226], ["Ta", 0.7942, 0.2881, 0.6155], ["O", 0.9491, 0.4151, 0.7357], ["O", 0.0338, 0.5021, 0.9642], ["Ta", 0.4415, 0.659, 0.6247], ["O", 0.9865, 0.1986, 0.7682], ["O", 0.8097, 0.3632, 0.923], ["O", 0.3833, 0.5262, 0.9228], ["O", 0.8899, 0.6854, 0.9664], ["O", 0.8907, 0.6211, 0.7206], ["Si", 0.5187, 0.9927, 0.6234], ["O", 0.5076, 0.5593, 0.5932], ["Ta", 0.1842, 0.404, 0.8458], ["O", 0.4868, 0.7307, 0.7309], ["Si", 0.486, 0.2706, 0.7766], ["O", 0.0414, 0.0355, 0.9595], ["O", 0.9829, 0.0208, 0.5918], ["O", 0.1413, 0.0018, 0.6343], ["Ta", 0.8688, 0.2183, 0.7444], ["O", 0.8682, 0.1333, 0.7155], ["O", 0.4944, 0.1339, 0.7844], ["Ta", 0.5865, 0.6649, 0.9352], ["O", 0.3152, 0.1865, 0.9647], ["O", 0.1187, 0.7913, 0.7038], ["O", 0.0965, 0.847, 0.8212], ["Si", 0.6207, 0.8823, 0.8781], ["O", 0.6623, 0.6278, 0.7551], ["O", 0.2953, 0.6483, 0.5955], ["O", 0.1788, 0.3164, 0.593], ["O", 0.5906, 0.6948, 0.8012], ["O", 0.5215, 0.9963, 0.5919], ["O", 0.6369, 0.0999, 0.9313], ["O", 0.0122, 0.5105, 0.5925], ["O", 0.6585, 0.3007, 0.9638], ["Si", 0.1469, 0.6519, 0.6043], ["O", 0.3242, 0.2299, 0.6448], ["O", 0.6863, 0.3295, 0.5941], ["O", 0.7992, 0.7937, 0.9303], ["O", 0.117, 0.5273, 0.8511], ["Ta", 0.3478, 0.2942, 0.719], ["O", 0.1661, 0.866, 0.9615], ["Si", 0.2604, 0.39, 0.9074], ["O", 0.7633, 0.7557, 0.7031], ["Ta", 0.1661, 0.1458, 0.6724], ["Ta", 0.9493, 0.7739, 0.6933], ["O", 0.3631, 0.9758, 0.9202], ["O", 0.7897, 0.9785, 0.8715], ["O", 0.1525, 0.8108, 0.8708], ["O", 0.4282, 0.9103, 0.754], ["O", 0.6794, 0.8223, 0.5917], ["Ta", 0.6808, 0.3937, 0.9043], ["O", 0.2187, 0.237, 0.9205], ["O", 0.4034, 0.0312, 0.6343], ["O", 0.9309, 0.5784, 0.8315], ["O", 0.3312, 0.6114, 0.968], ["O", 0.0517, 0.1794, 0.6457], ["O", 0.0479, 0.8271, 0.9135], ["O", 0.7902, 0.6495, 0.5934], ["O", 0.0363, 0.9858, 0.8756], ["O", 0.2335, 0.7155, 0.931], ["O", 0.9289, 0.6668, 0.6626], ["O", 0.3472, 0.5513, 0.8301], ["O", 0.5347, 0.2114, 0.899], ["Si", 0.9992, 0.5685, 0.6561], ["O", 0.0262, 0.9683, 0.6858], ["Si", 0.8135, 0.5775, 0.8508], ["O", 0.481, 0.8421, 0.6352], ["O", 0.6227, 0.6775, 0.6341], ["Si", 0.0295, 0.8401, 0.8821], ["Si", 0.5403, 0.0218, 0.7753], ["O", 0.2847, 0.3912, 0.8757], ["Ta", 0.9665, 0.8403, 0.9451], ["O", 0.5506, 0.9332, 0.7998], ["Si", 0.3077, 0.0948, 0.6277], ["Si", 0.2989, 0.8694, 0.9452], ["Ta", 0.1157, 0.154, 0.613], ["Si", 0.189, 0.1982, 0.952], ["O", 0.5528, 0.5351, 0.963], ["O", 0.9267, 0.9592, 0.8294], ["O", 0.7512, 0.4417, 0.87], ["O", 0.3703, 0.6754, 0.7794], ["Ta", 0.158, 0.2144, 0.7823], ["O", 0.5865, 0.7733, 0.9022], ["O", 0.2267, 0.2779, 0.7465], ["O", 0.8838, 0.7137, 0.8702], ["O", 0.0282, 0.207, 0.8553], ["O", 0.884, 0.423, 0.6427], ["O", 0.8666, 0.2112, 0.5924], ["O", 0.0803, 0.0212, 0.7872], ["Si", 0.7435, 0.2415, 0.9473], ["Ta", 0.691, 0.6105, 0.7951], ["O", 0.6945, 0.5735, 0.8323], ["O", 0.2967, 0.1416, 0.5965], ["Si", 0.995, 0.8975, 0.8088], ["O", 0.1291, 0.416, 0.9134], ["O", 0.6673, 0.1258, 0.6337], ["Ta", 0.1864, 0.5376, 0.9441], ["O", 0.1653, 0.795, 0.5924], ["O", 0.2216, 0.6645, 0.737], ["O", 0.4689, 0.2773, 0.7443], ["O", 0.1622, 0.3195, 0.9646], ["O", 0.1303, 0.6486, 0.6362], ["Si", 0.9433, 0.0387, 0.8583], ["O", 0.6206, 0.4166, 0.7862], ["Si", 0.3745, 0.7445, 0.7515], ["O", 0.2032, 0.295, 0.6938], ["O", 0.6395, 0.5262, 0.9147], ["O", 0.487, 0.4814, 0.7084], ["Si", 0.6725, 0.6817, 0.6036]]}, "structure_after_r2scan": {"lattice_angstrom": [[9.567, 5.524, 0.0], [-9.567, 5.524, 0.0], [0.0, 0.0, 50.341]], "sites_fractional": [["Ga", 0.0, 0.4987, 0.556], ["Ga", 0.166, 0.8307, 0.5573], ["Ga", 0.9959, 0.9987, 0.5561], ["Ga", 0.1668, 0.3324, 0.557], ["Ga", 0.3306, 0.6652, 0.5571], ["Ga", 0.3297, 0.1628, 0.5587], ["Ga", 0.4984, 0.5052, 0.5577], ["Ga", 0.6673, 0.8344, 0.5562], ["Ga", 0.5012, 0.9992, 0.5569], ["Ga", 0.6675, 0.3332, 0.5576], ["Ga", 0.8303, 0.6651, 0.5578], ["Ga", 0.8361, 0.1687, 0.5565], ["N", 0.1668, 0.6654, 0.5435], ["N", 0.3331, 0.9997, 0.5453], ["N", 0.1672, 0.1649, 0.5443], ["N", 0.3316, 0.5001, 0.5447], ["N", 0.4974, 0.8304, 0.5447], ["N", 0.4978, 0.3336, 0.5471], ["N", 0.666, 0.6659, 0.5434], ["N", 0.8317, 0.0018, 0.5438], ["N", 0.6676, 0.1675, 0.5444], ["N", 0.8328, 0.5, 0.5448], ["N", 0.9988, 0.8319, 0.5454], ["N", 0.0027, 0.3342, 0.5438], ["Ga", 0.167, 0.6665, 0.5054], ["Ga", 0.3332, 0.0001, 0.5062], ["Ga", 0.1671, 0.1666, 0.5058], ["Ga", 0.3331, 0.5002, 0.5058], ["Ga", 0.4995, 0.8326, 0.5058], ["Ga", 0.4995, 0.3335, 0.5067], ["Ga", 0.6668, 0.6665, 0.5055], ["Ga", 0.8329, 0.0004, 0.5053], ["Ga", 0.6671, 0.1669, 0.5058], ["Ga", 0.8332, 0.5004, 0.5059], ["Ga", 0.9996, 0.8327, 0.5061], ["Ga", 0.0007, 0.3335, 0.5054], ["N", 0.0, 0.5, 0.493], ["N", 0.1667, 0.8333, 0.493], ["N", 0.0, 0.0, 0.493], ["N", 0.1667, 0.3333, 0.493], ["N", 0.3333, 0.6667, 0.493], ["N", 0.3333, 0.1667, 0.493], ["N", 0.5, 0.5, 0.493], ["N", 0.6667, 0.8333, 0.493], ["N", 0.5, 0.0, 0.493], ["N", 0.6667, 0.3333, 0.493], ["N", 0.8333, 0.6667, 0.493], ["N", 0.8333, 0.1667, 0.493], ["Ga", 0.0, 0.5, 0.4542], ["Ga", 0.1667, 0.8333, 0.4542], ["Ga", 0.0, 0.0, 0.4542], ["Ga", 0.1667, 0.3333, 0.4542], ["Ga", 0.3333, 0.6667, 0.4542], ["Ga", 0.3333, 0.1667, 0.4542], ["Ga", 0.5, 0.5, 0.4542], ["Ga", 0.6667, 0.8333, 0.4542], ["Ga", 0.5, 0.0, 0.4542], ["Ga", 0.6667, 0.3333, 0.4542], ["Ga", 0.8333, 0.6667, 0.4542], ["Ga", 0.8333, 0.1667, 0.4542], ["N", 0.1667, 0.6667, 0.4414], ["N", 0.3333, 1.0, 0.4414], ["N", 0.1667, 0.1667, 0.4414], ["N", 0.3333, 0.5, 0.4414], ["N", 0.5, 0.8333, 0.4414], ["N", 0.5, 0.3333, 0.4414], ["N", 0.6667, 0.6667, 0.4414], ["N", 0.8333, 1.0, 0.4414], ["N", 0.6667, 0.1667, 0.4414], ["N", 0.8333, 0.5, 0.4414], ["N", 0.0, 0.8333, 0.4414], ["N", 1.0, 0.3333, 0.4414], ["Ga", 0.1667, 0.6667, 0.4026], ["Ga", 0.3333, 1.0, 0.4026], ["Ga", 0.1667, 0.1667, 0.4026], ["Ga", 0.3333, 0.5, 0.4026], ["Ga", 0.5, 0.8333, 0.4026], ["Ga", 0.5, 0.3333, 0.4026], ["Ga", 0.6667, 0.6667, 0.4026], ["Ga", 0.8333, 1.0, 0.4026], ["Ga", 0.6667, 0.1667, 0.4026], ["Ga", 0.8333, 0.5, 0.4026], ["Ga", 0.0, 0.8333, 0.4026], ["Ga", 1.0, 0.3333, 0.4026], ["N", 0.0, 0.5, 0.3899], ["N", 0.1667, 0.8333, 0.3899], ["N", 0.0, 0.0, 0.3899], ["N", 0.1667, 0.3333, 0.3899], ["N", 0.3333, 0.6667, 0.3899], ["N", 0.3333, 0.1667, 0.3899], ["N", 0.5, 0.5, 0.3899], ["N", 0.6667, 0.8333, 0.3899], ["N", 0.5, 0.0, 0.3899], ["N", 0.6667, 0.3333, 0.3899], ["N", 0.8333, 0.6667, 0.3899], ["N", 0.8333, 0.1667, 0.3899], ["Ga", 0.0, 0.5, 0.351], ["Ga", 0.1667, 0.8333, 0.351], ["Ga", 0.0, 0.0, 0.351], ["Ga", 0.1667, 0.3333, 0.351], ["Ga", 0.3333, 0.6667, 0.351], ["Ga", 0.3333, 0.1667, 0.351], ["Ga", 0.5, 0.5, 0.351], ["Ga", 0.6667, 0.8333, 0.351], ["Ga", 0.5, 0.0, 0.351], ["Ga", 0.6667, 0.3333, 0.351], ["Ga", 0.8333, 0.6667, 0.351], ["Ga", 0.8333, 0.1667, 0.351], ["N", 0.1667, 0.6667, 0.3383], ["N", 0.3333, 1.0, 0.3383], ["N", 0.1667, 0.1667, 0.3383], ["N", 0.3333, 0.5, 0.3383], ["N", 0.5, 0.8333, 0.3383], ["N", 0.5, 0.3333, 0.3383], ["N", 0.6667, 0.6667, 0.3383], ["N", 0.8333, 1.0, 0.3383], ["N", 0.6667, 0.1667, 0.3383], ["N", 0.8333, 0.5, 0.3383], ["N", 0.0, 0.8333, 0.3383], ["N", 1.0, 0.3333, 0.3383], ["H", 0.3333, 1.0, 0.318], ["H", 0.1667, 0.1667, 0.318], ["H", 0.3333, 0.5, 0.318], ["H", 0.5, 0.8333, 0.318], ["H", 0.6667, 0.6667, 0.318], ["H", 0.6667, 0.1667, 0.318], ["H", 0.8333, 0.5, 0.318], ["H", 0.0, 0.8333, 0.318], ["H", 1.0, 0.3333, 0.318], ["Ga", 0.0025, 0.5012, 0.0002], ["Ga", 0.1695, 0.8393, 0.9994], ["Ga", 0.0035, 0.0069, 0.0015], ["Ga", 0.1688, 0.3375, 0.0017], ["Ga", 0.3367, 0.6669, 0.002], ["Ga", 0.3351, 0.1714, 0.0004], ["Ga", 0.5045, 0.5035, 0.9982], ["Ga", 0.6601, 0.8284, 0.9974], ["Ga", 0.4914, 0.9909, 0.9997], ["Ga", 0.6626, 0.3278, 0.9998], ["Ga", 0.8346, 0.6648, 0.0017], ["Ga", 0.8336, 0.1716, 0.9993], ["N", 0.1684, 0.6721, 0.0124], ["N", 0.3327, 0.0043, 0.0129], ["N", 0.1665, 0.1689, 0.0138], ["N", 0.338, 0.4983, 0.0139], ["N", 0.5024, 0.8324, 0.0136], ["N", 0.502, 0.3367, 0.0124], ["N", 0.6706, 0.6701, 0.0126], ["N", 0.8312, 0.9997, 0.0102], ["N", 0.6611, 0.1589, 0.0125], ["N", 0.8329, 0.496, 0.0124], ["N", 0.0028, 0.8389, 0.0127], ["N", 0.0009, 0.3348, 0.0135], ["Ga", 0.1669, 0.6677, 0.0514], ["Ga", 0.3336, 0.0008, 0.0514], ["Ga", 0.1671, 0.1672, 0.0521], ["Ga", 0.3347, 0.4994, 0.0519], ["Ga", 0.501, 0.8337, 0.0517], ["Ga", 0.5004, 0.3345, 0.0511], ["Ga", 0.6663, 0.6672, 0.0511], ["Ga", 0.8319, 0.9994, 0.0506], ["Ga", 0.6654, 0.1651, 0.0511], ["Ga", 0.8331, 0.4987, 0.0514], ["Ga", 0.001, 0.8344, 0.0516], ["Ga", 0.0001, 0.3335, 0.0517], ["N", 0.0, 0.5, 0.0643], ["N", 0.1667, 0.8333, 0.0643], ["N", 0.0, 0.0, 0.0643], ["N", 0.1667, 0.3333, 0.0643], ["N", 0.3333, 0.6667, 0.0643], ["N", 0.3333, 0.1667, 0.0643], ["N", 0.5, 0.5, 0.0643], ["N", 0.6667, 0.8333, 0.0643], ["N", 0.5, 0.0, 0.0643], ["N", 0.6667, 0.3333, 0.0643], ["N", 0.8333, 0.6667, 0.0643], ["N", 0.8333, 0.1667, 0.0643], ["Ga", 0.0, 0.5, 0.1032], ["Ga", 0.1667, 0.8333, 0.1032], ["Ga", 0.0, 0.0, 0.1032], ["Ga", 0.1667, 0.3333, 0.1032], ["Ga", 0.3333, 0.6667, 0.1032], ["Ga", 0.3333, 0.1667, 0.1032], ["Ga", 0.5, 0.5, 0.1032], ["Ga", 0.6667, 0.8333, 0.1032], ["Ga", 0.5, 0.0, 0.1032], ["Ga", 0.6667, 0.3333, 0.1032], ["Ga", 0.8333, 0.6667, 0.1032], ["Ga", 0.8333, 0.1667, 0.1032], ["N", 0.1667, 0.6667, 0.1159], ["N", 0.3333, 1.0, 0.1159], ["N", 0.1667, 0.1667, 0.1159], ["N", 0.3333, 0.5, 0.1159], ["N", 0.5, 0.8333, 0.1159], ["N", 0.5, 0.3333, 0.1159], ["N", 0.6667, 0.6667, 0.1159], ["N", 0.8333, 1.0, 0.1159], ["N", 0.6667, 0.1667, 0.1159], ["N", 0.8333, 0.5, 0.1159], ["N", 0.0, 0.8333, 0.1159], ["N", 1.0, 0.3333, 0.1159], ["Ga", 0.1667, 0.6667, 0.1548], ["Ga", 0.3333, 1.0, 0.1548], ["Ga", 0.1667, 0.1667, 0.1548], ["Ga", 0.3333, 0.5, 0.1548], ["Ga", 0.5, 0.8333, 0.1548], ["Ga", 0.5, 0.3333, 0.1548], ["Ga", 0.6667, 0.6667, 0.1548], ["Ga", 0.8333, 1.0, 0.1548], ["Ga", 0.6667, 0.1667, 0.1548], ["Ga", 0.8333, 0.5, 0.1548], ["Ga", 0.0, 0.8333, 0.1548], ["Ga", 1.0, 0.3333, 0.1548], ["N", 0.0, 0.5, 0.1675], ["N", 0.1667, 0.8333, 0.1675], ["N", 0.0, 0.0, 0.1675], ["N", 0.1667, 0.3333, 0.1675], ["N", 0.3333, 0.6667, 0.1675], ["N", 0.3333, 0.1667, 0.1675], ["N", 0.5, 0.5, 0.1675], ["N", 0.6667, 0.8333, 0.1675], ["N", 0.5, 0.0, 0.1675], ["N", 0.6667, 0.3333, 0.1675], ["N", 0.8333, 0.6667, 0.1675], ["N", 0.8333, 0.1667, 0.1675], ["Ga", 0.0, 0.5, 0.2064], ["Ga", 0.1667, 0.8333, 0.2064], ["Ga", 0.0, 0.0, 0.2064], ["Ga", 0.1667, 0.3333, 0.2064], ["Ga", 0.3333, 0.6667, 0.2064], ["Ga", 0.3333, 0.1667, 0.2064], ["Ga", 0.5, 0.5, 0.2064], ["Ga", 0.6667, 0.8333, 0.2064], ["Ga", 0.5, 0.0, 0.2064], ["Ga", 0.6667, 0.3333, 0.2064], ["Ga", 0.8333, 0.6667, 0.2064], ["Ga", 0.8333, 0.1667, 0.2064], ["N", 0.1667, 0.6667, 0.2191], ["N", 0.3333, 1.0, 0.2191], ["N", 0.1667, 0.1667, 0.2191], ["N", 0.3333, 0.5, 0.2191], ["N", 0.5, 0.8333, 0.2191], ["N", 0.5, 0.3333, 0.2191], ["N", 0.6667, 0.6667, 0.2191], ["N", 0.8333, 1.0, 0.2191], ["N", 0.6667, 0.1667, 0.2191], ["N", 0.8333, 0.5, 0.2191], ["N", 0.0, 0.8333, 0.2191], ["N", 1.0, 0.3333, 0.2191], ["H", 0.3333, 1.0, 0.2393], ["H", 0.1667, 0.1667, 0.2393], ["H", 0.3333, 0.5, 0.2393], ["H", 0.5, 0.8333, 0.2393], ["H", 0.6667, 0.6667, 0.2393], ["H", 0.6667, 0.1667, 0.2393], ["H", 0.8333, 0.5, 0.2393], ["H", 0.0, 0.8333, 0.2393], ["H", 1.0, 0.3333, 0.2393], ["Ta", 0.6032, 0.6541, 0.7229], ["O", 0.8758, 0.757, 0.7924], ["Ta", 0.1245, 0.7033, 0.8393], ["O", 0.5538, 0.9802, 0.8848], ["O", 0.055, 0.5365, 0.6845], ["O", 0.3343, 0.5503, 0.6488], ["Ta", 0.0506, 0.5966, 0.7192], ["Ta", 0.456, 0.7394, 0.8158], ["O", 0.3121, 0.1404, 0.6951], ["O", 0.4151, 0.9066, 0.9675], ["O", 0.8413, 0.2085, 0.9639], ["O", 0.6952, 0.1188, 0.761], ["O", 0.3488, 0.2546, 0.7895], ["O", 0.6172, 0.7969, 0.9615], ["O", 0.1525, 0.3112, 0.8104], ["Si", 0.5192, 0.0585, 0.908], ["O", 0.547, 0.8052, 0.8495], ["O", 0.2913, 0.758, 0.8231], ["Ta", 0.8006, 0.2908, 0.6153], ["O", 0.9509, 0.4178, 0.7361], ["O", 0.0368, 0.5032, 0.9643], ["Ta", 0.4438, 0.6628, 0.6251], ["O", 0.9916, 0.1993, 0.767], ["O", 0.8025, 0.3655, 0.9239], ["O", 0.3758, 0.5209, 0.9234], ["O", 0.8897, 0.6847, 0.9666], ["O", 0.8911, 0.6213, 0.7203], ["Si", 0.5226, 0.9975, 0.6238], ["O", 0.5097, 0.56, 0.5934], ["Ta", 0.1827, 0.399, 0.8455], ["O", 0.4863, 0.7278, 0.7304], ["Si", 0.4868, 0.2654, 0.776], ["O", 0.0392, 0.0323, 0.9596], ["O", 0.9871, 0.0194, 0.5921], ["O", 0.144, 0.9997, 0.6352], ["Ta", 0.8714, 0.2202, 0.744], ["O", 0.8658, 0.1344, 0.7149], ["O", 0.4967, 0.1308, 0.785], ["Ta", 0.5835, 0.6623, 0.9351], ["O", 0.3122, 0.1834, 0.9648], ["O", 0.118, 0.7936, 0.7043], ["O", 0.0967, 0.8436, 0.8211], ["Si", 0.6196, 0.8781, 0.8779], ["O", 0.6619, 0.6274, 0.7545], ["O", 0.2982, 0.6503, 0.5958], ["O", 0.1814, 0.3189, 0.5931], ["O", 0.5904, 0.6886, 0.8013], ["O", 0.5197, 0.9989, 0.5923], ["O", 0.6354, 0.0985, 0.9308], ["O", 0.0151, 0.5107, 0.5928], ["O", 0.6469, 0.2905, 0.9645], ["Si", 0.15, 0.6529, 0.6045], ["O", 0.3206, 0.2321, 0.6433], ["O", 0.6911, 0.3317, 0.5943], ["O", 0.7954, 0.7883, 0.931], ["O", 0.1151, 0.521, 0.8509], ["Ta", 0.3513, 0.2888, 0.7183], ["O", 0.1654, 0.8648, 0.9614], ["Si", 0.2546, 0.3853, 0.9073], ["O", 0.7621, 0.754, 0.7023], ["Ta", 0.1647, 0.142, 0.6721], ["Ta", 0.9484, 0.7725, 0.693], ["O", 0.3627, 0.975, 0.9201], ["O", 0.7888, 0.9727, 0.8717], ["O", 0.1496, 0.8033, 0.8708], ["O", 0.436, 0.9118, 0.7539], ["O", 0.6781, 0.8237, 0.592], ["Ta", 0.6757, 0.3916, 0.9036], ["O", 0.2147, 0.2327, 0.9205], ["O", 0.4101, 0.0389, 0.6352], ["O", 0.9308, 0.5728, 0.8309], ["O", 0.3307, 0.6101, 0.968], ["O", 0.0506, 0.1768, 0.6453], ["O", 0.0388, 0.8128, 0.9132], ["O", 0.7934, 0.6543, 0.5938], ["O", 0.0343, 0.9792, 0.8761], ["O", 0.2351, 0.7152, 0.931], ["O", 0.9325, 0.6655, 0.6624], ["O", 0.3454, 0.5472, 0.8298], ["O", 0.5321, 0.208, 0.8981], ["Si", 0.0046, 0.5689, 0.6563], ["O", 0.0238, 0.9681, 0.6863], ["Si", 0.8122, 0.5715, 0.8498], ["O", 0.4846, 0.8465, 0.6355], ["O", 0.6243, 0.6788, 0.6344], ["Si", 0.0256, 0.8318, 0.8817], ["Si", 0.5459, 0.0214, 0.7758], ["O", 0.283, 0.3885, 0.8757], ["Ta", 0.9652, 0.8368, 0.9448], ["O", 0.553, 0.9303, 0.8001], ["Si", 0.3086, 0.0946, 0.6276], ["Si", 0.299, 0.8689, 0.9451], ["Ta", 0.1195, 0.1563, 0.613], ["Si", 0.1863, 0.1949, 0.9519], ["O", 0.5508, 0.533, 0.963], ["O", 0.9262, 0.9524, 0.8296], ["O", 0.7516, 0.4381, 0.8696], ["O", 0.3715, 0.6748, 0.7791], ["Ta", 0.16, 0.211, 0.7817], ["O", 0.5835, 0.7694, 0.9022], ["O", 0.2322, 0.2738, 0.7459], ["O", 0.8806, 0.7082, 0.8691], ["O", 0.0277, 0.2006, 0.8555], ["O", 0.8909, 0.422, 0.6431], ["O", 0.8696, 0.2103, 0.5924], ["O", 0.0803, 0.018, 0.7871], ["Si", 0.737, 0.2397, 0.9473], ["Ta", 0.6912, 0.6061, 0.7942], ["O", 0.6924, 0.566, 0.8314], ["O", 0.2957, 0.1374, 0.5962], ["Si", 0.9949, 0.8935, 0.8085], ["O", 0.1237, 0.4108, 0.9134], ["O", 0.673, 0.1289, 0.6337], ["Ta", 0.1875, 0.5365, 0.9437], ["O", 0.1664, 0.7952, 0.5927], ["O", 0.2232, 0.6687, 0.7375], ["O", 0.4689, 0.2669, 0.7436], ["O", 0.1607, 0.3163, 0.9648], ["O", 0.1359, 0.6501, 0.6364], ["Si", 0.9422, 0.0324, 0.8583], ["O", 0.622, 0.4123, 0.7851], ["Si", 0.3779, 0.7454, 0.7512], ["O", 0.2021, 0.2895, 0.694], ["O", 0.6319, 0.5219, 0.9143], ["O", 0.489, 0.4763, 0.7084], ["Si", 0.6733, 0.6835, 0.6038]]}, "definitions": "The barrier for holes is the channel's valence edge less the insulator's, and that for electrons is the insulator's conduction edge less the channel's. By our own rule, the glass's valence edge passes over one filled level for every 20 anions, which in oxides usually puts it 0.2 to 0.7 eV under the highest, and with nitrogen can put it further. Its conduction edge passes over up to as many empty levels that are spread over fewer than ten atoms.", "run_times": ["r²SCAN and HSE06 on the channel's crystal (4 atoms): 11 s on 16 vCPUs (Intel Xeon).", "melt, quench and vibrations of the glass with PET-MAD, 6 runs (104 atoms): 1,718 to 2,191 s each on 4 vCPUs (AMD EPYC).", "r²SCAN relaxation of the glass in the DFT code, 6 runs (104 atoms): 182 to 539 s each on 16 vCPUs (AMD EPYC, Intel Xeon).", "levels of the glass in the DFT code, once with HSE06 and twice with dielectric-dependent PBE0, 6 runs (104 atoms): 229 to 577 s each on 16 vCPUs (AMD EPYC, Intel Xeon).", "melt and quench of the insulator on the channel with PET-MAD, 10 runs (294 atoms): 767 to 2,152 s each on 16 vCPUs (AMD EPYC, Intel Xeon).", "r²SCAN relaxation of the stack in the DFT code, 10 runs (384 atoms): 377 to 738 s each on 16 vCPUs (AMD EPYC, Intel Xeon)."]}